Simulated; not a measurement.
{"formula": "MgGa2O4", "space_group": "R3m", "property": "band gap under pressure", "method": {"name": "r²SCAN, from cells of slightly less and more volume with the shape and atoms relaxed, at 0 K", "program": "dft", "known_error": "In our tests of r²SCAN on nine mostly stiff crystals without moments, the gap's dE/d ln V was on average 1.0 eV from the measured one and its dE/dP 7 meV per GPa, though a soft crystal's error per GPa can be many times that."}, "notes": ["The remaining notes are on the crystal's structure and ground state.", "The gap in r²SCAN is typically 20 to 30% too narrow, by our tests."], "caution": "The crystal's structure or ground state is in some doubt; see the notes after the results.", "values": {"gap_slope_with_pressure_meV_per_GPa": 42.1, "gap_slope_with_log_volume_eV": -7.88, "least_direct_gap_slope_with_log_volume_eV": -7.88, "hydrostatic_bulk_modulus_GPa": 187}, "measured": ["Measured on MgGa2O4 (spinel, Fd-3m): bulk modulus 192 GPa (single crystal, 298 K, derived from measured elastic stiffnesses).", "Measured on MgGa2O4 (spinel, Fd-3m): bulk modulus 192 GPa (derived from measured elastic constants)."], "structure": {"cell": {"a": 5.879, "c": 14.365}, "sites": [["Mg", "3a", 0, 0, 0], ["Mg", "3a", 0, 0, 0.377], ["Ga", "3a", 0, 0, 0.6184], ["Ga", "9b", 0.1707, 0.8293, 0.8304], ["O", "3a", 0, 0, 0.2402], ["O", "3a", 0, 0, 0.7531], ["O", "9b", 0.1544, 0.8456, 0.0893], ["O", "9b", 0.1753, 0.8247, 0.5762]], "relaxed_in": "r²SCAN", "starting_structure": "a calculated one from the Materials Project"}, "ground_state": {"method": "r²SCAN", "program": "dft", "energy_above_hull_meV_per_atom": 33, "band_gap_eV": 3.31, "magnetic_order": "none"}, "notes_on_the_results": {"notes": ["With 2% less and more volume (steps of 0.02 in ln V), and the shape and atoms relaxed, the pressure changes by +3.91 and −3.58 GPa, which is a bulk modulus of 187 GPa. Each 1% of volume changes a by 0.32% and c by 0.36%.", "The r²SCAN gap changes by +159 meV when squeezed and by −156 meV when stretched, so dE/d ln V is −7.88 eV and dE/dP is 42.1 meV per GPa.", "The gap stays direct, so the least direct gap has nearly the same slope.", "The remaining notes are on the crystal's structure and ground state.", "The crystal lies 33 meV per atom above another structure of this formula, one from OQMD in space group P4_122."]}, "run_times": {"this_property": ["r²SCAN relaxation in a fixed cell, 5 runs (14 atoms, 7×7×7 k-mesh): from 9 s (1 step) to 16 s (3 steps) on 16 vCPUs (AMD EPYC), summing to 61 s.", "r²SCAN single point with band energies, 3 runs (14 atoms, 4×4×4 k-mesh, bands at 35 k-points): 8 to 12 s each on 4 vCPUs (AMD EPYC), summing to 29 s.", "Together these used 18 vCPU-minutes."]}}